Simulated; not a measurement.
{"title": "Selective deposition: binding and first reactions of Ru(acac)₃ [tris(acetylacetonato)ruthenium] on bare Cu(111)", "notation": "A star marks what is bound to the surface. acac is acetylacetonato.", "series": [{"series": "Selective deposition: Ru(acac)₃ [tris(acetylacetonato)ruthenium] on each surface", "what_changes": "the surface"}, {"series": "Selective deposition: each precursor on bare Cu(111)", "what_changes": "the precursor"}], "method": {"slab": "The slab was cut from the bulk crystal, with 4 atomic layers. The lowest 2 are held at the bulk's places. Its pattern was then repeated in a wider cell. For this record DFT relaxed all but the 54 held atoms of the slab's 108 (Cu₁₀₈), in a periodic cell of 13.08 by 13.08 Å at 120° (1.48 nm²) that is 30 Å high.", "dft": "Plane-wave PAW DFT, with a cutoff of 540 eV (around which the plane waves fade out), a 3×3 mesh of k-points shifted from Γ by 0.5 and 0.5 of a step, Gaussian smearing of 0.2 eV and a dipole correction. Each gas is one molecule in a box, at the same cutoff. Structures were converged on r²SCAN+rVV10's own forces, to 0.03 eV/Å unless a doubt says otherwise, by our optimiser, in which a learned potential only chooses the next point. Each energy is then a single point with a search for lower electronic states, magnetic ones included. The values in optB88-vdW, rev-vdW-DF2 and RPBE are such single points on r²SCAN+rVV10's structures, and not those methods' own minima or saddles. RPBE has no dispersion term, so can put a state that dispersion binds, as it does a large adsorbed molecule, far too high.", "search_for_poses": "Poses of the whole molecule were proposed by the learned potential PET-MAD-S 1.6.0 and another learned potential, from 240 starts and by brief heating. DFT relaxed 7 of the lowest. The bound state is the lowest that stayed whole, of those and of the reactions' own starts, and a lower one may exist.", "search_for_reactions": "The sorts of reaction were chosen by rule, from the molecule's groups and the face's sites. Each was searched with the potential PET-MAD (PET-MAD-S 1.6, learned from r²SCAN without spin), with D3(BJ) added, from many docked starts at a few sites of each kind and from the lowest poses, by climbing from half-made bonds and by driving them. DFT followed the likeliest paths of the likeliest sorts, going by their tops and by how firmly their products are held. A product is its own path's, and a lower one may lie at another site. A saddle has a negative curvature in DFT, and was followed down on both sides. No barrier was searched for between the gas, the bound state and a path's own start. A lower path, or another reaction altogether, may exist.", "warnings": "The optimiser's points go through the program's interface for dynamics, which can warn of a trajectory's energy whenever the search jumps to an unrelated structure. A real change of electronic state at a given structure shows against its single point, and is then listed as a doubt.", "states": "All of these are r²SCAN+rVV10's, unless a key names another method. An atom's number is its place in the cell, and a bonded neighbour is any atom within about 1.3 times the sum of the covalent radii, which at a saddle can be a mere contact. Energies count from the surface before the step, with any arriving gas far away. An imaginary wavenumber is from DFT's curvature along a direction that the optimiser's model gave, so its size is a lower limit. Atoms' moments are Hirshfeld's. Where a molecule has no bound empty level, its LUMO is a state of its box. A d band's centre is taken from 10 eV below the Fermi level to 5 eV above. The dipole is the whole cell's, and is positive where its positive end is on top. Lists of vibrations hold the other atoms still, and so can give a smaller imaginary one. Positions are those of the molecule and the atoms that hold it, with the vacuum along +z."}, "known_errors": ["This method's transition states missed our check against measurements: r²SCAN+rVV10 put 18 of 19, mostly of small molecules on silicon and metals, lower against the gas than experiments do, and was off by 0.38 eV on average (76% of their mean size, or 3.7 decades in a rate at 250 °C), and rev-vdW-DF2 by 0.30 eV (59%). A second check judged r²SCAN+rVV10's mean errors by pass marks that we fixed beforehand. Its measurements are mostly of small molecules, and its desorptions mostly of weakly bound ones, near 200 K. The 55 free-energy barriers to desorption from metals were 22% off, mostly too high, which passes, but is no better than guessing one value for all (rev-vdW-DF2 was 30% off, mostly too low, and misses). Without Au and Ag r²SCAN+rVV10's error is 32%, which would miss. The 31 on bare oxides and graphite were 18% off, which passes (rev-vdW-DF2 was 29% off, and misses). The 20 prefactors of desorption were 1.5 decades off, mostly too high, which only just passes, but is no better than guessing one value for all. The 16 free-energy barriers to a first reaction on metals were 26% off, mostly too low, which misses (rev-vdW-DF2 was 26% off, mostly too low, and misses). The 14 free-energy barriers to a layer's decomposition on metals were 51% off, mostly too high, which misses, and is no better than guessing one value for all (rev-vdW-DF2 was 50% off, and misses). The worst was four times too high, in a perfect layer that left its fragments no free site, and 3 more layers gave no value. The 10 chances that a precursor reacts at a collision were 4.2 decades off, too high in 8, which misses, and is no better than guessing one value for all (rev-vdW-DF2 was 4.0 decades off, too high in 8, and misses). About half of those references are our estimates from the dose that saturates a face, whereas the calculation is for its best site. The 12 chances that H₂ or CH₄ reacts at a collision with a metal were 1.6 decades off, too high in 12, which passes (rev-vdW-DF2 was 1.0 decades off, too high in 10, and passes). The 43 full layers' densities were 27% off, which misses. On metals the outcome was right for 42 of 43 molecules that react on heating, and 18 of 27 that leave whole, which misses. Another 5 of its slowest cases hadn't ended. No rate was checked for a precursor of Mo, Ru or Hf, on a native oxide, or for any precursor on a layer.", "In r²SCAN+rVV10, 39 bound states moved by 0.02 eV on average (1% of the binding), and by 0.2 eV at most. The tops of 34 fastest reactions moved by 0.11 eV (11% of the barrier): four were lower by 0.1 to 0.5 eV, and three were higher, the worst by 0.8 and 1.2 eV. Once a slower reaction's top fell by 0.5 eV, which made it the fastest. Both searches share their potentials and their rules for sites, so they can miss the same path.", "Outside the rates, energies are electronic ones, extrapolated to no smearing, with no zero-point, thermal or entropy terms and no spin–orbit coupling. They hold for this slab and coverage, and the slab's size wasn't varied for this case.", "The face is one ideal slab, without steps, defects or impurities other than any that its description names, and it carries one such molecule in each cell.", "These are calculated steps on ideal slabs, and no forecast of whether or where a film grows, even where the methods agree. A rule that we built on such steps called 22 of 50 published cases of selective deposition rightly (44%), where always saying “no selectivity” gets 25."], "doubts": ["Some of these results are doubtful; see the notes after them."], "binding": {"value": {"quantity": "adsorption energy, which is negative where it binds. With its sign turned it's the barrier to desorption, if none lies in the way of adsorption", "eV": {"r²SCAN+rVV10": -1.18, "optB88-vdW": -0.76, "rev-vdW-DF2": -0.52, "RPBE": 2.64}, "agreement": "The slab's 3 methods with dispersion agree on the sign, and span 0.66 eV, or 56% of r²SCAN+rVV10's value. RPBE, without dispersion, has the opposite sign to r²SCAN+rVV10."}, "relaxed_poses_above_the_lowest_in_r²SCAN+rVV10_eV": "0.00, 0.06, 0.06, 0.99, 0.99, 0.99, 1.19. These are the relaxations' own energies, before any search for a lower magnetic state.", "held_by": "2 bonds between its O and the face's Cu and 2 bonds between its C and the face's Cu", "shortest_distances_Å": {"its O to the face's Cu": 2.13, "its C to the face's Cu": 2.32}, "its_most_stretched_bond": "Ru–O, by 4%", "states": {"the surface alone": {"bonded_neighbours_Å": {"Cu82": "9 Cu at 2.50 to 2.52", "Cu104": "9 Cu at 2.50 to 2.52"}, "bader_charges_e": {"Cu82": -0.03, "Cu104": -0.03}, "work_function_eV": 4.94, "d_band_centres_from_the_fermi_level_eV": {"Cu82": -2.64, "Cu104": -2.64}, "dipole_e_Å": 0.01}, "the free molecule": {"bonded_neighbours_Å": {"Ru109": "O116 1.99, O112 1.99, O126 1.99, O140 2.00, O144 2.01, O130 2.01", "O112": "C111 1.28, Ru109 1.99", "O140": "C139 1.28, Ru109 2.00"}, "bader_charges_e": {"Ru109": 1.73, "O112": -1.14, "O140": -1.15}, "moments_muB": {"molecule": 1.0, "Ru109": 0.79}, "homo_lumo_gap_eV": {"r²SCAN+rVV10": 0.85}}, "the bound molecule": {"bonded_neighbours_Å": {"Cu82": "O112 2.13, 9 Cu at 2.51 to 2.61", "Cu104": "O140 2.13, 9 Cu at 2.51 to 2.60", "Ru109": "O130 2.00, O126 2.00, O116 2.02, O144 2.02, O112 2.08, O140 2.08", "O112": "C111 1.30, Ru109 2.08, Cu82 2.13", "O140": "C139 1.30, Ru109 2.08, Cu104 2.13"}, "bader_charges_e": {"Cu82": 0.16, "Cu104": 0.16, "Ru109": 1.5, "O112": -1.19, "O140": -1.19, "sum over the atoms from the gas": -0.54}, "work_function_eV": 3.53, "dipole_e_Å": 1.17}}, "vibrations": {"method": "r²SCAN+rVV10, harmonic, with imaginary wavenumbers written as negative", "moving_atoms": "C15H21O6Ru", "zero_point_energy_less_the_reactants_eV": -0.07, "wavenumbers_per_cm": [3192, 3135, 3135, 3133, 3132, 3106, 3105, 3096, 3096, 3090, 3089, 3077, 3076, 3033, 3033, 3027, 3027, 3004, 3003, 2971, 2969, 1568, 1548, 1532, 1529, 1496, 1480, 1476, 1469, 1466, 1466, 1457, 1456, 1452, 1452, 1443, 1438, 1436, 1430, 1428, 1382, 1380, 1374, 1372, 1370, 1368, 1359, 1358, 1290, 1252, 1250, 1220, 1186, 1185, 1046, 1043, 1038, 1029, 1029, 1028, 1020, 1019, 1017, 1016, 981, 980, 959, 951, 926, 925, 912, 910, 799, 796, 786, 691, 671, 666, 665, 633, 606, 604, 588, 574, 552, 505, 504, 463, 448, 434, 431, 417, 414, 344, 334, 332, 307, 300, 271, 265, 263, 241, 231, 228, 218, 213, 203, 192, 188, 180, 175, 167, 165, 156, 143, 116, 109, 103, 100, 93, 89, 71, 56, 53, 50, 38, 31, 27, 9]}, "positions_Å": "Cu82 -1.43 4.99 12.22; Cu85 2.92 5.00 12.31; Cu99 -3.66 6.32 12.32; Cu104 0.70 6.33 12.22; Ru109 -0.37 5.69 15.42; C110 -3.94 3.85 14.88; C111 -3.03 4.98 14.53; O112 -1.80 4.67 14.29; C113 -3.50 6.31 14.64; C114 -2.72 7.42 15.10; C115 -3.40 8.73 15.36; O116 -1.50 7.37 15.43; H117 -3.69 2.93 14.33; H118 -5.00 4.08 14.75; H119 -3.75 3.64 15.94; H120 -4.57 6.43 14.78; H121 -3.60 8.81 16.43; H122 -4.35 8.81 14.82; H123 -2.75 9.56 15.07; C124 -2.54 4.45 18.88; C125 -1.47 5.10 18.05; O126 -1.60 4.92 16.80; C127 -0.45 5.82 18.68; C128 0.62 6.47 18.05; C129 1.65 7.18 18.87; O130 0.83 6.51 16.79; H131 -2.41 4.63 19.94; H132 -3.52 4.83 18.58; H133 -2.54 3.38 18.69; H134 -0.49 5.88 19.76; H135 1.73 8.22 18.53; H136 2.63 6.71 18.72; H137 1.41 7.17 19.93; C138 3.23 7.47 14.89; C139 2.31 6.34 14.53; O140 1.08 6.67 14.28; C141 2.76 5.01 14.65; C142 1.96 3.91 15.11; C143 2.61 2.59 15.36; O144 0.75 4.00 15.46; H145 2.99 8.39 14.34; H146 4.29 7.22 14.75; H147 3.04 7.67 15.95; H148 3.83 4.87 14.79; H149 2.79 2.48 16.43; H150 1.95 1.78 15.05; H151 3.57 2.50 14.83"}, "reactions": [{"sort": "scission of one of its C–H bonds", "equation": "Ru(acac)₃ → C₁₅H₂₀O₆Ru* + H*, by C–H scission", "reacting_bonds": {"where_the_path's_search_began": "at a C bonded to one C and three H, with the molecule's H brought to a Cu atom bonded to nine Cu, and its C to a Cu atom bonded to nine Cu", "bonds_to_break": ["C110–H117"], "pairs_that_the_search_drew_together": ["H117–Cu82", "C110–Cu83"]}, "outcome": "One saddle was found on the path.", "values": [{"quantity": "barrier, from the bound molecule to the highest saddle", "eV": {"r²SCAN+rVV10": 0.74, "optB88-vdW": 0.93, "rev-vdW-DF2": 0.82, "RPBE": 0.97}, "agreement": "The slab's 3 methods with dispersion span 0.19 eV, or 26% of r²SCAN+rVV10's value."}, {"quantity": "energy of the highest saddle, from the reactants apart", "eV": {"r²SCAN+rVV10": -0.44, "optB88-vdW": 0.17, "rev-vdW-DF2": 0.3, "RPBE": 3.61}, "agreement": "The slab's 3 methods with dispersion disagree on the sign, and span 0.74 eV, or 168% of r²SCAN+rVV10's value. RPBE, without dispersion, has the opposite sign to r²SCAN+rVV10."}, {"quantity": "reaction energy with all the products on the surface, from the reactants apart", "eV": {"r²SCAN+rVV10": -1.27, "optB88-vdW": -0.66, "rev-vdW-DF2": -0.46, "RPBE": 2.49}, "agreement": "The slab's 3 methods with dispersion agree on the sign, and span 0.81 eV, or 64% of r²SCAN+rVV10's value. RPBE, without dispersion, has the opposite sign to r²SCAN+rVV10."}], "states": [{"state": "the path's start", "is": "a minimum", "energy_eV": -1.18, "lengths_Å": {"C110–H117": 1.1, "H117–Cu82": 3.73, "C110–Cu83": 2.84}, "bonded_neighbours_Å": {"Cu82": "O112 2.13, 9 Cu at 2.51 to 2.60", "Cu83": "9 Cu at 2.44 to 2.59", "C110": "H118 1.09, H117 1.10, H119 1.10, C111 1.50", "H117": "C110 1.10"}, "bader_charges_e": {"Cu82": 0.15, "Cu83": 0.02, "C110": 0.0, "H117": 0.03, "sum over the atoms from the gas": -0.54}, "work_function_eV": 3.53, "dipole_e_Å": 1.17, "other_bonds_since_the_reactants": "Cu82–O112, Cu94–C113, Cu100–O140 and Cu101–C141 formed"}, {"state": "the saddle", "is": "a saddle", "energy_eV": -0.44, "lengths_Å": {"C110–H117": 1.59, "H117–Cu82": 3.94, "C110–Cu83": 2.27}, "imaginary_wavenumber_per_cm": 1043, "bonded_neighbours_Å": {"Cu82": "O112 2.05, 9 Cu at 2.48 to 2.63", "Cu83": "H117 1.67, C110 2.27, 9 Cu at 2.50 to 2.63", "C110": "H118 1.08, H119 1.08, C111 1.43, Cu83 2.27", "H117": "Cu83 1.67"}, "bader_charges_e": {"Cu82": 0.17, "Cu83": 0.16, "C110": -0.12, "H117": -0.11, "sum over the atoms from the gas": -0.79}, "work_function_eV": 3.57, "dipole_e_Å": 1.14, "other_bonds_since_the_reactants": "Cu82–O112, Cu94–C113, Cu100–O140 and Cu101–C141 formed"}, {"state": "the path's end", "is": "a minimum", "energy_eV": -1.27, "lengths_Å": {"C110–H117": 2.96, "H117–Cu82": 5.45, "C110–Cu83": 2.1}, "bonded_neighbours_Å": {"Cu82": "O112 2.03, 9 Cu at 2.47 to 2.66", "Cu83": "C110 2.10, 9 Cu at 2.50 to 2.66", "C110": "H118 1.08, H119 1.08, C111 1.40, Cu83 2.10", "H117": "Cu90 1.68, Cu103 1.75, Cu86 1.75"}, "bader_charges_e": {"Cu82": 0.18, "Cu83": 0.12, "C110": -0.15, "H117": -0.31, "sum over the atoms from the gas": -0.84}, "moments_muB": {"cell": 0.89, "Cu82": 0.0, "Cu83": 0.0, "C110": 0.0, "H117": 0.0}, "dipole_e_Å": 1.19, "other_bonds_since_the_reactants": "Cu82–O112, Cu86–H117, Cu90–H117, Cu94–C113 and Cu103–H117 formed"}], "vibrations_at_its_top": {"method": "r²SCAN+rVV10, harmonic, with imaginary wavenumbers written as negative", "moving_atoms": "C15H21O6Ru", "zero_point_energy_less_the_reactants_eV": -0.25, "wavenumbers_per_cm": [3203, 3190, 3138, 3136, 3136, 3115, 3108, 3105, 3104, 3098, 3091, 3089, 3075, 3072, 3032, 3028, 3027, 3005, 3003, 2971, 1564, 1547, 1523, 1497, 1492, 1480, 1470, 1467, 1466, 1465, 1457, 1452, 1447, 1444, 1439, 1435, 1430, 1419, 1382, 1380, 1375, 1372, 1369, 1361, 1332, 1318, 1289, 1269, 1254, 1221, 1188, 1176, 1058, 1045, 1043, 1038, 1030, 1029, 1027, 1020, 1018, 1015, 993, 984, 960, 958, 950, 928, 915, 913, 874, 794, 788, 771, 692, 687, 669, 665, 638, 636, 606, 597, 580, 553, 548, 504, 465, 463, 446, 442, 435, 423, 416, 372, 341, 332, 309, 292, 283, 270, 268, 257, 242, 228, 217, 213, 206, 200, 190, 181, 179, 170, 158, 144, 126, 113, 109, 93, 85, 81, 72, 63, 54, 47, 39, 34, 29, 10, -1045]}, "positions_Å": {"the saddle": "Cu82 -1.40 5.08 12.16; Cu83 -1.47 2.45 12.20; Cu94 -3.68 3.78 12.28; Cu100 -1.50 7.57 12.22; Cu101 0.76 8.82 12.31; Ru109 -1.27 6.14 15.41; C110 -1.26 2.22 14.44; C111 -1.88 3.51 14.31; O112 -1.07 4.54 14.11; C113 -3.30 3.69 14.47; C114 -3.90 4.83 15.07; C115 -5.37 4.81 15.37; O116 -3.28 5.87 15.45; H117 -0.77 1.34 13.22; H118 -1.88 1.44 14.85; H119 -0.25 2.27 14.82; H120 -3.87 2.77 14.61; H121 -5.84 5.70 14.94; H122 -5.51 4.87 16.45; H123 -5.86 3.93 14.98; C124 -0.80 3.43 18.67; C125 -1.00 4.73 17.93; O126 -1.07 4.60 16.67; C127 -1.09 5.93 18.65; C128 -1.29 7.21 18.11; C129 -1.38 8.39 19.03; O130 -1.41 7.49 16.87; H131 -0.78 3.57 19.75; H132 -1.60 2.74 18.40; H133 0.14 2.98 18.35; H134 -1.01 5.86 19.72; H135 -2.33 8.91 18.86; H136 -0.59 9.10 18.79; H137 -1.30 8.11 20.08; C138 -1.30 10.18 14.92; C139 -0.71 8.85 14.59; O140 -1.55 7.89 14.35; C141 0.69 8.66 14.69; C142 1.33 7.45 15.11; C143 2.81 7.46 15.35; O144 0.73 6.38 15.42; H145 -2.22 10.37 14.36; H146 -0.60 11.01 14.79; H147 -1.59 10.11 15.98; H148 1.28 9.56 14.82; H149 3.31 8.29 14.84; H150 2.99 7.54 16.43; H151 3.25 6.52 15.01", "the path's end": "Cu82 -1.41 5.11 12.17; Cu83 -1.45 2.45 12.20; Cu86 0.75 1.22 12.16; Cu90 0.73 -1.28 12.17; Cu94 -3.71 3.80 12.27; Cu103 -1.44 -0.06 12.16; Ru109 -1.40 6.00 15.70; C110 -1.29 2.31 14.28; C111 -1.94 3.54 14.32; O112 -1.22 4.65 14.14; C113 -3.38 3.66 14.48; C114 -4.00 4.77 15.11; C115 -5.47 4.74 15.37; O116 -3.40 5.81 15.54; H117 0.03 -0.06 13.10; H118 -1.84 1.43 14.60; H119 -0.23 2.32 14.51; H120 -3.93 2.73 14.56; H121 -5.93 5.64 14.94; H122 -5.64 4.78 16.45; H123 -5.95 3.86 14.95; C124 -1.05 3.03 18.73; C125 -1.23 4.38 18.09; O126 -1.30 4.36 16.82; C127 -1.31 5.53 18.89; C128 -1.50 6.84 18.46; C129 -1.62 7.95 19.47; O130 -1.59 7.23 17.25; H131 -1.00 3.09 19.81; H132 -1.89 2.39 18.44; H133 -0.15 2.57 18.34; H134 -1.25 5.37 19.96; H135 -2.60 8.43 19.36; H136 -0.87 8.71 19.27; H137 -1.51 7.59 20.49; C138 -1.26 10.06 15.06; C139 -0.70 8.68 14.99; O140 -1.54 7.75 14.68; C141 0.65 8.46 15.29; C142 1.24 7.22 15.58; C143 2.72 7.10 15.69; O144 0.59 6.13 15.80; H145 -2.08 10.19 14.34; H146 -0.51 10.83 14.92; H147 -1.71 10.17 16.06; H148 1.29 9.33 15.33; H149 3.22 8.06 15.61; H150 2.99 6.60 16.62; H151 3.08 6.47 14.86"}}, {"sort": "scission of its Ru–acac bond", "equation": "Ru(acac)₃ → Ru(acac)₂* + acac*", "reacting_bonds": {"where_the_path's_search_began": "with the molecule's Ru brought to a Cu atom bonded to nine Cu, and its O to a Cu atom bonded to nine Cu", "bonds_to_break": ["Ru109–O140", "Ru109–O144"], "pairs_that_the_search_drew_together": ["Ru109–Cu82", "O140–Cu104"]}, "outcome": "Two saddles were found on the path.", "doubts": ["Some of these results are doubtful; see the notes after them."], "values": [{"quantity": "barrier, from the bound molecule to the highest saddle", "eV": {"r²SCAN+rVV10": 0.4, "optB88-vdW": 0.4, "rev-vdW-DF2": 0.43, "RPBE": 0.56}, "agreement": "The slab's 3 methods with dispersion span 0.03 eV, or 7% of r²SCAN+rVV10's value."}, {"quantity": "energy of the highest saddle, from the reactants apart", "eV": {"r²SCAN+rVV10": -0.78, "optB88-vdW": -0.36, "rev-vdW-DF2": -0.09, "RPBE": 3.2}, "agreement": "The slab's 3 methods with dispersion agree on the sign, and span 0.69 eV, or 88% of r²SCAN+rVV10's value. RPBE, without dispersion, has the opposite sign to r²SCAN+rVV10."}, {"quantity": "reaction energy with all the products on the surface, from the reactants apart", "eV": {"r²SCAN+rVV10": -1.62, "optB88-vdW": -1.09, "rev-vdW-DF2": -0.77, "RPBE": 2.58}, "agreement": "The slab's 3 methods with dispersion agree on the sign, and span 0.85 eV, or 52% of r²SCAN+rVV10's value. RPBE, without dispersion, has the opposite sign to r²SCAN+rVV10."}], "notes": ["Where two minima follow each other on the path, the saddle between them wasn't located. They can differ in conformation or in bonding."], "states": [{"state": "saddle 1", "is": "a saddle", "energy_eV": -0.78, "lengths_Å": {"Ru109–O140": 2.54, "Ru109–O144": 2.07, "Ru109–Cu82": 3.36, "O140–Cu104": 2.32}, "imaginary_wavenumber_per_cm": 83, "bonded_neighbours_Å": {"Cu82": "O112 2.12, 9 Cu at 2.50 to 2.63", "Cu104": "9 Cu at 2.50 to 2.64", "Ru109": "O126 1.98, O130 2.01, O116 2.04, O144 2.07, O112 2.09, Cu100 2.91", "O140": "C139 1.32, Cu101 2.07", "O144": "C142 1.26, Ru109 2.07"}, "bader_charges_e": {"Cu82": 0.17, "Cu104": 0.12, "Ru109": 1.34, "O140": -1.22, "O144": -1.17, "sum over the atoms from the gas": -0.62}, "work_function_eV": 3.36, "dipole_e_Å": 1.31, "other_bonds_since_the_reactants": "Cu82–O112, Cu99–C113, Cu100–Ru109 and Cu101–O140 formed"}, {"state": "the path's end", "is": "a minimum", "energy_eV": -1.62, "lengths_Å": {"Ru109–O140": 4.89, "Ru109–O144": 4.15, "Ru109–Cu82": 2.72, "O140–Cu104": 4.37}, "bonded_neighbours_Å": {"Cu82": "9 Cu at 2.48 to 2.56, Ru109 2.72", "Cu104": "9 Cu at 2.45 to 2.57, Ru109 2.49", "Ru109": "O116 1.99, O112 2.02, O126 2.03, O130 2.11, Cu104 2.49, Cu100 2.62, Cu82 2.72", "O140": "C139 1.29, Cu106 2.10, Cu102 2.22", "O144": "C142 1.29, Cu85 2.07, Cu107 2.15, Cu105 2.20"}, "bader_charges_e": {"Cu82": 0.1, "Cu104": -0.08, "Ru109": 1.0, "O140": -1.24, "O144": -1.24, "sum over the atoms from the gas": -1.05}, "work_function_eV": 3.26, "dipole_e_Å": 1.39, "other_bonds_since_the_reactants": "Cu85–O144, Cu100–Ru109, Cu101–O130, Cu102–O140, Cu104–Ru109, Cu105–O144, Cu106–O140 and Cu107–O144 formed"}], "notes_on_the_results": {"doubts": ["At saddle 2 none of the step's own bonds is clearly forming or breaking: each is either well beyond a bond's length or little changed by the unstable mode, in which O144 moves most. So it's either a very loose saddle or that of another motion on the way, such as a group's turning. Values that rest on it are this path's, and a better path may lie lower."]}}], "rates": {"about": "Rates are by transition-state theory, from each named method's energies on r²SCAN+rVV10's structures, with a value for each temperature. The spread is the range of the methods' logarithms. rev-vdW-DF2 and optB88-vdW are close kin, so their agreement shows little. Gases are ideal, with their translation, rigid rotation, symmetry number and spin. Calculated vibrations are r²SCAN+rVV10's harmonic ones, of the whole molecule and of the surface's light atoms that it engages. A small imaginary one counts as real, and any under 50 cm⁻¹ is raised to that. Every site is taken to cover 0.2 nm², to match the calculated one, to ignore its neighbours and to trap each molecule that strikes it while it's empty. Desorption follows from that by detailed balance. “At once” marks a constant over kT/h, about 10¹³ s⁻¹, where this theory fails and no spread is given. A reaction's rate is how fast an unreacted site is converted for good, if that were its only reaction. A product can fall back until its by-product leaves, or until a further step uses it up, which is assumed to take a second. Only the time that a site spends unreacted is counted, so a rate can exceed that step's. An H atom that splits off an arriving molecule on a metal is assumed not to return. The rate includes the wait for a molecule, so it can't exceed the collisions, and methods that all reach that limit may still differ on the barrier. Tunnelling, other conformers and a weakly bound molecule's free gliding are left out, so the spread isn't the whole error. These are single steps on an ideal face, and not rates of growth.", "celsius": [150, 250, 350, 450], "gas_pressure_Pa": 10, "log10_collisions_with_a_site_per_second": [4.1, 4.1, 4.0, 4.0], "the_whole_molecule": {"vibrations": "calculated", "entropy_of_adsorption_J_per_mol_K_at_250_C_and_1_bar": -253, "desorption": {"log10_prefactor_per_second_at_250_C": 21.0, "arrhenius_activation_energy_eV_at_250_C": {"r²SCAN+rVV10": 1.17}, "log10_rate_constant_per_second": {"r²SCAN+rVV10": [7.1, 9.8, 11.6, 12.9], "rev-vdW-DF2": ["at once", "at once", "at once", "at once"], "optB88-vdW": [12.1, "at once", "at once", "at once"]}}, "log10_share_of_sites_taken_if_it_did_not_react": {"r²SCAN+rVV10": [-3.0, -5.8, -7.6, -8.9], "rev-vdW-DF2": [-10.9, -12.1, -12.9, -13.5], "optB88-vdW": [-8.0, -9.8, -11.0, -11.8], "spread": [7.9, 6.3, 5.3, 4.6]}}, "reactions": [{"equation": "Ru(acac)₃ → C₁₅H₂₀O₆Ru* + H*, by C–H scission", "note": "By r²SCAN+rVV10 at 150 °C its H could return within a second, so its rate holds only if that H is carried off.", "vibrations": "calculated", "over_its_transition_state_from_the_bound_molecule": {"log10_prefactor_per_second_at_250_C": 12.9, "arrhenius_activation_energy_eV_at_250_C": {"r²SCAN+rVV10": 0.59, "rev-vdW-DF2": 0.67, "optB88-vdW": 0.78}, "log10_rate_constant_per_second": {"r²SCAN+rVV10": [5.9, 7.2, 8.1, 8.8], "rev-vdW-DF2": [4.9, 6.4, 7.5, 8.2], "optB88-vdW": [3.6, 5.4, 6.6, 7.5], "spread": [2.3, 1.8, 1.5, 1.3]}}, "log10_reverse_rate_constant_per_second": {"r²SCAN+rVV10": [3.3, 5.2, 6.4, 7.3], "rev-vdW-DF2": [4.2, 5.8, 7.0, 7.8], "optB88-vdW": [3.3, 5.2, 6.4, 7.4], "spread": [0.9, 0.6, 0.6, 0.5]}, "log10_chance_that_a_colliding_molecule_reacts_before_it_leaves": {"r²SCAN+rVV10": [-1.3, -2.6, -4.1], "rev-vdW-DF2": [-10.1, -9.8, -9.5, -9.2], "optB88-vdW": [-8.5, -8.5, -8.4, -8.3]}, "log10_rate_per_site_per_second_if_it_were_the_only_reaction": {"r²SCAN+rVV10": [2.8, 1.4, 0.5, -0.1], "rev-vdW-DF2": [-6.0, -5.7, -5.5, -5.2], "optB88-vdW": [-4.4, -4.4, -4.4, -4.3], "spread": [8.8, 7.1, 6.0, 5.1]}}, {"equation": "Ru(acac)₃ → Ru(acac)₂* + acac*", "note": "By r²SCAN+rVV10 at 250 °C its product mostly falls back, so its rate rests on the assumed further step, and would be higher if that is quicker, as when its parts move apart on the metal or one of them desorbs.", "vibrations": "calculated", "over_its_transition_state_from_the_bound_molecule": {"log10_prefactor_per_second_at_250_C": 12.6, "arrhenius_activation_energy_eV_at_250_C": {"r²SCAN+rVV10": 0.41, "rev-vdW-DF2": 0.44, "optB88-vdW": 0.41}, "log10_rate_constant_per_second": {"r²SCAN+rVV10": [7.8, 8.7, 9.3, 9.8], "rev-vdW-DF2": [7.4, 8.4, 9.1, 9.6], "optB88-vdW": [7.8, 8.7, 9.4, 9.8], "spread": [0.4, 0.3, 0.3, 0.2]}}, "log10_reverse_rate_constant_per_second": {"r²SCAN+rVV10": [0.3, 2.2, 4.4], "rev-vdW-DF2": [2.2, 3.8, 4.8, 5.6], "optB88-vdW": [3.3, 4.5, 5.3]}, "log10_rate_of_first_reaching_its_product_per_site_per_second": {"r²SCAN+rVV10": [4.0, 2.9, 1.8, 0.9], "rev-vdW-DF2": [-3.7, -3.8], "optB88-vdW": [-0.2, -1.1, -1.6, -2.0]}, "log10_rate_per_site_per_second_if_it_were_the_only_reaction": {"rev-vdW-DF2": [-5.7, -7.5, -8.6, -9.5], "optB88-vdW": [-1.9, -4.4, -6.1, -7.2]}}]}, "notes_on_the_results": {"doubts": ["The lowest pose, at -2.17 eV in r²SCAN+rVV10, has one of the molecule's own bonds open. It isn't taken as the bound molecule, as a reaction's path opens such a bond on its way. That can be easy, and a molecule that settles in that pose is held more firmly, and may face higher barriers, than is given."]}, "run_times": ["placing of the adsorbate's starts, by geometry alone: 12 s on 4 vCPUs (Intel Xeon).", "relaxations with a learned potential, and not DFT, 2 runs (151 atoms): 1 to 65 s each on one shared H100.", "anneals by molecular dynamics, and relaxations with a learned potential, and not DFT, 4 runs (151 atoms): 21 to 81 s each on one shared H100.", "search for poses with the learned potential PET-MAD-S 1.6.0 and D3 (151 atoms): 2,508 s on 16 vCPUs (AMD EPYC).", "r²SCAN+rVV10 relaxation, with the learned potential PET-MAD choosing the steps, 3 runs (108 to 151 atoms): 88 to 380 s each on 32 vCPUs (AMD EPYC).", "r²SCAN+rVV10 single point, with a search for lower electronic states, 3 runs (108 to 151 atoms): 611 to 3,461 s each on 32 vCPUs (AMD EPYC, Intel Xeon).", "r²SCAN+rVV10 relaxation of a molecule in the DFT code, with the learned potential PET-MAD choosing the steps (43 atoms): 376 s on 16 vCPUs (AMD EPYC).", "r²SCAN+rVV10 single point of a molecule in the DFT code, with a search for lower electronic states (43 atoms): 114 s on 16 vCPUs (AMD EPYC).", "r²SCAN+rVV10 relaxation, with the learned potential PET-MAD choosing the steps, 8 runs (151 atoms): 1,136 to 16,716 s each on 60 vCPUs (AMD EPYC, Intel Xeon).", "r²SCAN+rVV10 single point, with a search for lower electronic states, 18 runs (151 atoms): 605 to 3,053 s each on 60 vCPUs (AMD EPYC, Intel Xeon).", "search for the step's paths with the learned potential PET-MAD and D3(BJ), 2 runs (151 atoms): 4,473 to 6,859 s each on 32 vCPUs (AMD EPYC, Intel Xeon).", "a run of the DFT code that needed more memory, 3 runs (151 atoms): 6,632 to 13,340 s each on 60 vCPUs (AMD EPYC, Intel Xeon).", "r²SCAN+rVV10 search for saddles and their ends in the DFT code, with the learned potential PET-MAD choosing the steps, 3 runs (151 atoms): 9,582 to 41,461 s each on 32 vCPUs (AMD EPYC).", "rev-vdW-DF2 single point of a molecule in the DFT code, with a search for lower electronic states (43 atoms): 78 s on 16 vCPUs (AMD EPYC).", "optB88-vdW single point of a molecule in the DFT code, with a search for lower electronic states (43 atoms): 86 s on 16 vCPUs (AMD EPYC).", "RPBE single point of a molecule in the DFT code, with a search for lower electronic states (43 atoms): 177 s on 16 vCPUs (Intel Xeon).", "rev-vdW-DF2 single point, with a search for lower electronic states, 2 runs (108 to 151 atoms): 302 to 1,472 s each on 32 vCPUs (AMD EPYC).", "optB88-vdW single point, with a search for lower electronic states, 2 runs (108 to 151 atoms): 625 to 836 s each on 32 vCPUs (AMD EPYC, Intel Xeon).", "RPBE single point, with a search for lower electronic states, 2 runs (108 to 151 atoms): 303 to 610 s each on 32 vCPUs (AMD EPYC).", "rev-vdW-DF2 single points on 5 structures in the DFT code, with a search for lower electronic states (151 atoms): 3,134 s on 32 vCPUs (AMD EPYC).", "optB88-vdW single points on 5 structures in the DFT code, with a search for lower electronic states (151 atoms): 3,750 s on 32 vCPUs (AMD EPYC).", "RPBE single points on 5 structures in the DFT code, with a search for lower electronic states (151 atoms): 5,787 s on 32 vCPUs (Intel Xeon).", "r²SCAN+rVV10 search for saddles and their ends in the DFT code, with the learned potential PET-MAD choosing the steps, 5 runs (151 atoms): 6,595 to 24,511 s each on 60 vCPUs (AMD EPYC, Intel Xeon).", "rev-vdW-DF2 single points on 3 structures in the DFT code, with a search for lower electronic states (151 atoms): 11,841 s on 32 vCPUs (Intel Xeon).", "optB88-vdW single points on 3 structures in the DFT code, with a search for lower electronic states (151 atoms): 1,846 s on 32 vCPUs (AMD EPYC).", "RPBE single points on 3 structures in the DFT code, with a search for lower electronic states (151 atoms): 1,982 s on 32 vCPUs (Intel Xeon).", "rev-vdW-DF2 single points on 3 structures in the DFT code, with a search for lower electronic states (151 atoms): 1,454 s on 60 vCPUs (AMD EPYC).", "optB88-vdW single points on 3 structures in the DFT code, with a search for lower electronic states (151 atoms): 1,503 s on 60 vCPUs (AMD EPYC).", "RPBE single points on 3 structures in the DFT code, with a search for lower electronic states (151 atoms): 2,442 s on 60 vCPUs (AMD EPYC).", "r²SCAN+rVV10 force constants by finite differences in the DFT code, 27 runs (151 atoms): 1,611 to 4,064 s each on 32 vCPUs (AMD EPYC, Intel Xeon).", "r²SCAN+rVV10 force constants by finite differences in the DFT code, 2 runs (43 atoms): 2,312 to 2,509 s each on 16 vCPUs (AMD EPYC).", "r²SCAN+rVV10 force constants by finite differences in the DFT code, 18 runs (151 atoms): 3,088 to 6,355 s each on 60 vCPUs (AMD EPYC, Intel Xeon)."]}